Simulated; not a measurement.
{"formula": "ScCr3O9", "space_group": "Cc", "property": "electric field gradients and quadrupole couplings", "method": {"name": "r²SCAN+U (U = 1 eV on Cr)", "program": "dft", "known_error": "In our tests on 74 crystals, none a known magnet or with a U, 83 quadrupole couplings lay typically 10% from the measured ones, but small ones can be far off, and in four salts with nearly degenerate d orbitals Fe's Mössbauer splittings were mostly 1.6 to 3 times too large."}, "notes": ["The gradients are for atoms at rest. Vzz is the tensor's principal value of largest size. A coupling is the size of eQVzz/h, for the isotope's tabulated quadrupole moment Q (Stone, IAEA, INDC(NDS)-0833, 2021). A site's number counts its element's sites in the structure's order.", "The gradients are those of the magnetic state, whose order, uneven filling of the orbitals or slight distortion can give a site a gradient or an asymmetry that the structure's symmetry forbids. Where it makes a site's atoms differ, the largest is given. An NQR line leaves out the hyperfine field of that order, which would split it.", "The remaining notes are on the crystal's structure and ground state.", "r²SCAN+U can choose the wrong magnetic order, or give one to a crystal that really has none."], "caution": "Some of these results are doubtful; see the notes after them.", "values": {"sites": {"Sc": {"Vzz_1e21_V_per_m2": -1.04, "asymmetry": 0.96, "Vzz_axis": "at 13° to its shortest bond (to O)", "isotope": "45Sc", "quadrupole_coupling_size_MHz": 5.53, "highest_NQR_line_MHz": 1.07}, "Cr1": {"Vzz_1e21_V_per_m2": -5.33, "asymmetry": 0.73, "isotope": "53Cr", "quadrupole_coupling_size_MHz": 19.3, "highest_NQR_line_MHz": 10.5}, "Cr2": {"Vzz_1e21_V_per_m2": -5.06, "asymmetry": 0.19, "isotope": "53Cr", "quadrupole_coupling_size_MHz": 18.3, "highest_NQR_line_MHz": 9.23}, "Cr3": {"Vzz_1e21_V_per_m2": -6.48, "asymmetry": 0.24, "isotope": "53Cr", "quadrupole_coupling_size_MHz": 23.5, "highest_NQR_line_MHz": 11.9}, "O1": {"Vzz_1e21_V_per_m2": -3.56, "asymmetry": 0.75, "isotope": "17O", "quadrupole_coupling_size_MHz": 2.2, "highest_NQR_line_MHz": 0.608}, "O2": {"Vzz_1e21_V_per_m2": -4.43, "asymmetry": 0.37, "isotope": "17O", "quadrupole_coupling_size_MHz": 2.74, "highest_NQR_line_MHz": 0.802}, "O3": {"Vzz_1e21_V_per_m2": -3.57, "asymmetry": 0.6, "isotope": "17O", "quadrupole_coupling_size_MHz": 2.21, "highest_NQR_line_MHz": 0.625}, "O4": {"Vzz_1e21_V_per_m2": 7.0, "asymmetry": 0.2, "isotope": "17O", "quadrupole_coupling_size_MHz": 4.33, "highest_NQR_line_MHz": 1.29}, "O5": {"Vzz_1e21_V_per_m2": 6.22, "asymmetry": 0.05, "isotope": "17O", "quadrupole_coupling_size_MHz": 3.85, "highest_NQR_line_MHz": 1.15}, "O6": {"Vzz_1e21_V_per_m2": 6.28, "asymmetry": 0.21, "isotope": "17O", "quadrupole_coupling_size_MHz": 3.88, "highest_NQR_line_MHz": 1.15}, "O7": {"Vzz_1e21_V_per_m2": -3.63, "asymmetry": 0.99, "isotope": "17O", "quadrupole_coupling_size_MHz": 2.25, "highest_NQR_line_MHz": 0.597}, "O8": {"Vzz_1e21_V_per_m2": -4.75, "asymmetry": 0.05, "isotope": "17O", "quadrupole_coupling_size_MHz": 2.94, "highest_NQR_line_MHz": 0.881}, "O9": {"Vzz_1e21_V_per_m2": -4.28, "asymmetry": 0.18, "isotope": "17O", "quadrupole_coupling_size_MHz": 2.65, "highest_NQR_line_MHz": 0.79}}}, "structure": {"cell": {"a": 14.188, "b": 7.059, "c": 10.241, "beta": 125.8}, "sites": [["Sc", "4a", 0, 0.2409, 0], ["Cr", "4a", 0.1344, 0.413, 0.8238], ["Cr", "4a", 0.2569, 0.0425, 0.7601], ["Cr", "4a", 0.364, 0.4008, 0.679], ["O", "4a", 0.0284, 0.3427, 0.8342], ["O", "4a", 0.0975, 0.4546, 0.1687], ["O", "4a", 0.1441, 0.0636, 0.1027], ["O", "4a", 0.232, 0.4622, 0.4986], ["O", "4a", 0.2108, 0.2138, 0.833], ["O", "4a", 0.3322, 0.1685, 0.7034], ["O", "4a", 0.3514, 0.0993, 0.4076], ["O", "4a", 0.3888, 0.468, 0.3267], ["O", "4a", 0.4676, 0.3928, 0.6539]], "relaxed_in": "r²SCAN+U (U = 1 eV on Cr)", "starting_structure": "a calculated one from the Alexandria database"}, "ground_state": {"method": "r²SCAN+U", "program": "dft", "energy_above_hull_meV_per_atom": 129, "magnetic_order": "antiferromagnetic", "kind_of_order_is_decided_in_this_method": false}, "notes_on_the_results": {"notes": ["Where the asymmetry is near 1, Vzz's sign and axis say little.", "The remaining notes are on the crystal's structure and ground state.", "The magnetic order is undecided, since the lowest states are too close to rank with confidence.", "The gap depends on the order: in r²SCAN+U and on the same k-points, another state, with a net moment of 3.0 μB per formula unit, has a gap that is 0.22 eV narrower.", "The electrons with a U may settle in several states, and this is the lowest that a search found in this cell.", "In our tests on oxides of tetravalent or pentavalent Cr, so narrow a gap in r²SCAN with a U was typically a quarter of HSE06's. So it may be several times too narrow, though the only one that we could set against measurement was too wide."]}, "run_times": {"this_property": ["r²SCAN+U single point with electric field gradients (26 atoms, 108 k-points, spin-polarised): 2.2 min on 16 vCPUs (AMD EPYC)."]}}